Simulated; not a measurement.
{"formula": "Ti2ON2", "space_group": "P1", "property": "effective masses", "method": {"name": "r²SCAN without spin–orbit coupling or phonons, as the bare bands' conductivity masses, averaged over each edge's carriers at 300 K", "program": "The DFT code and BoltzTraP2 26.3.1", "known_error": "In our tests against HSE06 with spin–orbit coupling, r²SCAN's mean masses were 8% off for the electrons of 12 semiconductors and 13% off for the holes of nine, which were mostly too light."}, "notes": ["A carrier's mass is the harmonic mean over directions.", "The distance to the next band is the least at one k-point, among the states within 0.1 eV of the edge.", "The remaining notes are on the crystal's structure and ground state.", "The gap in r²SCAN is typically 20 to 30% too narrow, by our tests."], "caution": "The crystal's structure or ground state is in some doubt; see the notes after the results.", "values": {"electron_mass_mₑ": 0.99, "electron_masses_by_direction_mₑ": {"at 11° from [111]": 0.9, "at 16° from b": 0.95, "at 11° from [10−1]": 1.2}, "electron_density_of_states_mass_mₑ": 0.99, "effective_density_of_conduction_states_at_300_K_per_cm3": 2.5e+19, "conduction_bottom_at": "Γ", "distance_to_the_next_conduction_band_eV": 0.57, "hole_mass_mₑ": 1.6, "hole_masses_by_direction_mₑ": {"at 5° from [101]": 0.75, "at 15° from [110]": 2.6, "at 15° from [011]": 8.3}, "hole_density_of_states_mass_mₑ": 3.3, "effective_density_of_valence_states_at_300_K_per_cm3": 1.5e+20, "valence_top_at": "Γ", "distance_to_the_next_valence_band_eV": 0.05}, "structure": {"cell": {"a": 8.143, "b": 8.167, "c": 8.166, "alpha": 109.46, "beta": 109.45, "gamma": 109.35}, "sites": [["Ti", "1a", 0, 0, 0], ["Ti", "1a", 0.001, 0.4998, 0.4961], ["Ti", "1a", 0.048, 0.7117, 0.2386], ["Ti", "1a", 0.2145, 0.1704, 0.4411], ["Ti", "1a", 0.247, 0.4671, 0.2064], ["Ti", "1a", 0.2653, 0.9624, 0.6966], ["Ti", "1a", 0.2925, 0.755, 0.9482], ["Ti", "1a", 0.4672, 0.213, 0.1641], ["Ti", "1a", 0.4951, 0.9155, 0.3978], ["Ti", "1a", 0.518, 0.4263, 0.908], ["Ti", "1a", 0.5379, 0.7128, 0.7372], ["Ti", "1a", 0.703, 0.6738, 0.4447], ["Ti", "1a", 0.7501, 0.4589, 0.693], ["Ti", "1a", 0.7615, 0.9735, 0.2088], ["Ti", "1a", 0.7942, 0.2571, 0.9586], ["Ti", "1a", 0.9645, 0.2121, 0.6533], ["O", "1a", 0.0272, 0.2319, 0.9224], ["O", "1a", 0.1963, 0.9477, 0.919], ["O", "1a", 0.2053, 0.1918, 0.707], ["O", "1a", 0.492, 0.4788, 0.1592], ["O", "1a", 0.5131, 0.6846, 0.974], ["O", "1a", 0.7064, 0.1903, 0.6588], ["O", "1a", 0.8062, 0.7369, 0.7381], ["O", "1a", 0.9804, 0.7376, 0.4674], ["N", "1a", 0.0168, 0.4505, 0.2372], ["N", "1a", 0.0266, 0.5005, 0.7491], ["N", "1a", 0.2423, 0.6868, 0.1499], ["N", "1a", 0.2613, 0.2333, 0.2421], ["N", "1a", 0.2954, 0.7329, 0.6941], ["N", "1a", 0.3052, 0.9738, 0.4783], ["N", "1a", 0.4782, 0.6904, 0.4713], ["N", "1a", 0.4784, 0.4249, 0.6537], ["N", "1a", 0.5236, 0.1883, 0.9326], ["N", "1a", 0.5229, 0.0093, 0.2044], ["N", "1a", 0.7117, 0.4166, 0.4244], ["N", "1a", 0.7441, 0.9988, 0.9598], ["N", "1a", 0.7644, 0.9231, 0.436], ["N", "1a", 0.7902, 0.5117, 0.9731], ["N", "1a", 0.977, 0.9102, 0.1852], ["N", "1a", 0.987, 0.2363, 0.4241]], "relaxed_in": "r²SCAN", "starting_structure": "a calculated one from the Materials Project"}, "ground_state": {"method": "r²SCAN", "program": "dft", "energy_above_hull_meV_per_atom": 65, "magnetic_order": "none"}, "notes_on_the_results": {"notes": ["The remaining notes are on the crystal's structure and ground state.", "Another structure of this formula, one from the Materials Project in space group P1 too but with its atoms arranged differently, lies 6 meV per atom below the crystal."]}, "run_times": {"this_property": ["r²SCAN single point with band energies, 5 runs (40 atoms, 3×3×3 k-mesh): from 42 s (bands at 63 k-points) to 3.5 min (bands at 320 k-points) on 16 vCPUs (Intel Xeon), summing to 12 min.", "BoltzTraP2, band interpolation and Boltzmann transport (40 atoms, 4 bands, 598 irreducible k-points): 5 s on 4 vCPUs (AMD EPYC).", "Together these used 3.3 vCPU-hours."]}}